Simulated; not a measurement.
{"subject": "A step of wet etching: the Si–N bond of Si(OSiH₃)(NH₂)₂–NHSiH₃, attacked in water by OH⁻, with 3 further water molecules", "context": "The cluster is a free molecule that stands for one site of silicon oxynitride, with no lattice to hold it. The etchant is met in TMAH, KOH and ammonia baths. Clusters and etchants are crossed systematically, so this needn't be a workable etch, and one step's rate isn't a film's etch rate.", "cluster_smiles": "N[Si:1](N)(O[SiH3])[NH:2][SiH3]", "etchant_smiles": "[OH-:3]", "numbered_atoms": "1 is the centre, 2 leaves it, and 3 or an atom like it attacks. Protons on N, O, S and halogens are free to move, so the names are of the starting forms.", "total_charge": -1, "method": {"search": "A learned potential (OrbMol-v2), with a correction for the solvent that we fitted to DFT, searched at random for the complexes, intermediates and saddles, with protons passing directly or by way of the other molecules. It kept only paths on which the named etchant breaks the named bond, though a water may bind the centre too, and which leave the cluster's other bonds whole. So an attack by another of the molecules, on another bond or on a capping group may be faster. Most of that search ran on a quicker network that we taught to copy the potential, which then refined the lowest. All structures are closed shells, so no path by way of radicals, or of the solid's own electrons and holes, was searched.", "structures_and_vibrations": "B3LYP-D4 in PySCF, in a C-PCM continuum of water with SMD's radii (but at least 2 Å for metals), then converged the lowest candidates, followed each saddle downhill to both its ends by relaxations in short steps, and gave the vibrations, by differences of its forces. Its basis is def2-SVP on H to F, and def2-TZVP on heavier atoms without the main groups' f functions, with diffuse functions on N, chalcogens and halogens. Every structure, vibration and energy here is from DFT or beyond. ", "energies": "Final energies are single points by PySCF, in the def2-TZVPD basis with density fitting, in SMD's continuum of water at 25 °C, with SMD18's radii for Br and I and at least 2 Å for each metal. Elements past Kr have def2's scalar-relativistic core potentials, and there is no other relativity, no spin–orbit coupling and no counterpoise correction. The second continuum is C-PCM, with 1.2 times the van der Waals radii (1.32 Å for H, and at least 2.4 Å for metals) and no surface tensions. The values in a vacuum are on the same structures. There most ions with two or more negative charges don't bind their last electrons, which only the basis holds in. CCSD(T) is a composite estimate of its basis limit in a vacuum, with ωB97M-V's solvation energy added: Hartree–Fock in quadruple zeta, MP2's correlation extrapolated from triple and quadruple zeta (both by PySCF), and Psi4's DLPNO-CCSD(T) less its local MP2 in triple zeta, with its normal cut-offs, but for a tight one on pairs and looser ones on triples. The bases are jun-cc-pV(n+d)Z for H, B to F and Al to Cl, cc-pwCVnZ for the d block, and aug-cc-pwCVnZ less its highest diffuse shell for the heavier p block, with core potentials from Cu on. The d block's outer cores and the heavier p block's d shells are correlated, and other cores are frozen. On 14 small reactions of ours, the local approximation was 0.014 eV (0.6% of their mean size) from canonical CCSD(T) on average, and at most 0.04 eV (3%), and bound every complex a little too weakly.", "charges_and_bond_orders": "Charges, Wiberg's bond orders (both in intrinsic atomic orbitals) and frontier levels are ωB97M-V's in SMD. Atoms are numbered by their lines in that point's own structure, and angles are in degrees.", "free_energies": "A free energy adds to each method's energy the zero-point and thermal terms of a rigid rotor and harmonic oscillator, with Grimme's free-rotor entropy for soft modes, at 1 mol/L. Each state is the lowest arrangement that was found for it, with no symmetry number or entropy of conformers, so values are for one bond. Changes of conformer and of hydrogen bonds, the moves of protons away from an intermediate's centre or within the reactants' and products' complexes, and a metal's uptake of water are all taken to be fast.", "barriers_and_rates": "The barrier is the largest rise in free energy along the path, from the separate reactants, their complex, or any intermediate that is reached before that rise's top. B3LYP-D4, with estimated thermal terms, judges which minima off the path are so reached. But where such a minimum seemed deep enough to raise the barrier, and its way in lay within about 30 kJ/mol of that top, ωB97M-V at 25 °C settles it for all methods. Every method's barrier is along the path that is lowest by ωB97M-V, which needn't be its own lowest. Rates are Eyring's, with no tunnelling or recrossing. The continuum is that of pure water at 25 °C at every temperature, which is a rough stand-in for a hot or concentrated bath, and its own entropy is counted in the energy. Bringing molecules together costs a gas's entropy here, so a barrier from the separate reactants probably grows too fast with temperature, by roughly 15 kJ/mol in 100 K, and these rates give no reliable activation energy."}, "known_errors": "These calculations missed their check against measurements, in every method. On 31 measured rates of molecules in water, ωB97M-V's barriers are 13 kJ/mol (17%) off on average, which is over a hundredfold in rate. It orders 49 of 53 clearly different pairs of molecules' rates rightly, but its differences are about as far off as the measured ones are large. Against 19 etch rates of Si, Ge and their compounds, each taken as one site's barrier, it's 27 kJ/mol (30%) off, and orders only 16 of 21 clear pairs rightly, so it doesn't predict selectivities. Its 22 activation energies are 30 kJ/mol (51%) too low on average. No molecule tested an oxidation, fluoride's attack on Si, or any bond of Si or Ge but Si–O, and nothing tested HfO₂, ZrO₂, a low-k film or any III–V compound but AlN. For Si–N bonds, ωB97M-V's barriers are 38 kJ/mol (40%) too low on average against six etch rates of silicon nitride, and they wrongly make it faster than silica in dilute HF. Water's own path also runs in such a bath, so a barrier above water's doesn't mean that this etchant slows the step. In our own tests, three new searches in place of the one, with an earlier and less thorough way of following them up, moved 102 barriers by 4 kJ/mol (6%) on average, 13 of them by over 10, and by at most 26. Converging and vibrating the structures again in a triple-zeta basis on every atom moved 21 smaller cases' barriers by 1.2 kJ/mol (1.4%) on average, and by at most 4. The forces leave out the grid's response. Adding it, on a finer grid, moved 34 structures' free energies by 0.3 kJ/mol on average (0.4% of a typical barrier), and by at most 3.", "separate_reactants": {"about": "The zero of every level is the cluster alone at 1 mol/L, and the etchant together with its waters at 1 mol/L, each in the continuum.", "cluster": {"centre": "Si2", "centre's_charge": 1.8, "centre's_neighbours": [{"atoms": "Si2–N4", "group": "NH(Si), which leaves", "length_ang": 1.722, "bond_order": 0.75, "charge": -1.2, "hydrogen_bonds_accepted": 0}, {"atoms": "Si2–N1", "group": "NH₂", "length_ang": 1.71, "bond_order": 0.82, "charge": -1.06, "hydrogen_bonds_accepted": 0, "angle_from_the_leaving_atom": 120}, {"atoms": "Si2–N3", "group": "NH₂", "length_ang": 1.702, "bond_order": 0.84, "charge": -1.05, "hydrogen_bonds_accepted": 0, "angle_from_the_leaving_atom": 108}, {"atoms": "Si2–O6", "group": "O(Si)", "length_ang": 1.654, "bond_order": 0.67, "charge": -1.02, "hydrogen_bonds_accepted": 0, "angle_from_the_leaving_atom": 101}], "highest_filled_eV": -9.398, "lowest_empty_eV": 0.854}, "etchant_with_its_waters": {"molecules": "OH⁻ + 3 H₂O", "highest_filled_eV": -9.85}}, "mechanism": "associative: the centre takes a new group, and the bond breaks afterwards", "lowest_path_found": [{"point": "the reactants' complex", "molecules": "Si₃H₁₁N₃O + OH⁻ + 3 H₂O", "free_energy_at_25_C_kJ_per_mol": {"ωB97M-V": 27.2, "PBE0-D3(BJ)": 24.8, "r²SCAN-D4": 22.1, "LC-ωPBE-D3(BJ)": 30.1, "ωB97M-V in C-PCM": 34.4}, "energy_without_thermal_terms_by_ωB97M-V_kJ_per_mol": -41.9, "centre": "Si2", "centre's_charge": 1.8, "centre's_neighbours": [{"atoms": "Si2–N6", "group": "NH(Si), which leaves", "length_ang": 1.706, "bond_order": 0.8, "charge": -1.2, "hydrogen_bonds_accepted": 0}, {"atoms": "Si2–N1", "group": "NH₂", "length_ang": 1.722, "bond_order": 0.79, "charge": -1.02, "hydrogen_bonds_accepted": 1, "angle_from_the_leaving_atom": 111}, {"atoms": "Si2–N3", "group": "NH₂", "length_ang": 1.722, "bond_order": 0.79, "charge": -1.02, "hydrogen_bonds_accepted": 1, "angle_from_the_leaving_atom": 113}, {"atoms": "Si2–O4", "group": "O(Si)", "length_ang": 1.654, "bond_order": 0.69, "charge": -1.01, "hydrogen_bonds_accepted": 0, "angle_from_the_leaving_atom": 103}], "imaginary_modes_counted_as_real_per_cm": ["28i"]}, {"point": "saddle 1", "what": "Between the two ends of its descents, Si2–O11 forms.", "unstable_mode_per_cm": "92i", "that_mode_mostly_changes": ["Si2–O11"], "free_energy_at_25_C_kJ_per_mol": {"ωB97M-V": 55.3, "PBE0-D3(BJ)": 57.8, "r²SCAN-D4": 51.4, "LC-ωPBE-D3(BJ)": 61.7, "ωB97M-V in C-PCM": 54.9}, "energy_without_thermal_terms_by_ωB97M-V_kJ_per_mol": -12.6, "centre": "Si2", "centre's_charge": 1.78, "centre's_neighbours": [{"atoms": "Si2–N6", "group": "NH(Si), which leaves", "length_ang": 1.723, "bond_order": 0.75, "charge": -1.19, "hydrogen_bonds_accepted": 0}, {"atoms": "Si2–N1", "group": "NH₂", "length_ang": 1.725, "bond_order": 0.8, "charge": -1.05, "hydrogen_bonds_accepted": 0, "angle_from_the_leaving_atom": 119}, {"atoms": "Si2–N3", "group": "NH₂", "length_ang": 1.735, "bond_order": 0.76, "charge": -1.01, "hydrogen_bonds_accepted": 1, "angle_from_the_leaving_atom": 115}, {"atoms": "Si2–O4", "group": "O(Si)", "length_ang": 1.673, "bond_order": 0.65, "charge": -1.02, "hydrogen_bonds_accepted": 0, "angle_from_the_leaving_atom": 99}, {"atoms": "Si2–O11", "group": "OH", "length_ang": 2.727, "bond_order": 0.11, "charge": -0.94, "hydrogen_bonds_accepted": 2, "angle_from_the_leaving_atom": 78}]}, {"point": "intermediate 1", "what": "an adduct", "molecules": "Si₃H₁₂N₃O₂⁻ + 3 H₂O", "free_energy_at_25_C_kJ_per_mol": {"ωB97M-V": 14.8, "PBE0-D3(BJ)": 18.0, "r²SCAN-D4": 13.1, "LC-ωPBE-D3(BJ)": 18.9, "ωB97M-V in C-PCM": 16.9}, "energy_without_thermal_terms_by_ωB97M-V_kJ_per_mol": -72.8, "centre": "Si2", "centre's_charge": 1.73, "centre's_neighbours": [{"atoms": "Si2–N6", "group": "NH(Si), which leaves", "length_ang": 1.754, "bond_order": 0.73, "charge": -1.17, "hydrogen_bonds_accepted": 0}, {"atoms": "Si2–N1", "group": "NH₂", "length_ang": 1.777, "bond_order": 0.7, "charge": -0.99, "hydrogen_bonds_accepted": 1, "angle_from_the_leaving_atom": 121}, {"atoms": "Si2–N3", "group": "NH₂", "length_ang": 1.77, "bond_order": 0.7, "charge": -0.99, "hydrogen_bonds_accepted": 1, "angle_from_the_leaving_atom": 120}, {"atoms": "Si2–O4", "group": "O(Si)", "length_ang": 1.802, "bond_order": 0.48, "charge": -1.02, "hydrogen_bonds_accepted": 0, "angle_from_the_leaving_atom": 87}, {"atoms": "Si2–O11", "group": "OH", "length_ang": 1.803, "bond_order": 0.52, "charge": -0.92, "hydrogen_bonds_accepted": 1, "angle_from_the_leaving_atom": 93}]}, {"point": "saddle 2", "what": "Between the two ends of its descents, H27 moves from O10 to N6.", "unstable_mode_per_cm": "913i", "that_mode_mostly_changes": ["O10–H27", "N6–H27"], "free_energy_at_25_C_kJ_per_mol": {"ωB97M-V": 52.2, "PBE0-D3(BJ)": 50.4, "r²SCAN-D4": 39.5, "LC-ωPBE-D3(BJ)": 54.5, "ωB97M-V in C-PCM": 57.9}, "energy_without_thermal_terms_by_ωB97M-V_kJ_per_mol": -30.6, "centre": "Si2", "centre's_charge": 1.73, "centre's_neighbours": [{"atoms": "Si2–N6", "group": "NH₂(Si), which leaves", "length_ang": 1.962, "bond_order": 0.46, "charge": -1.03, "hydrogen_bonds_accepted": 0}, {"atoms": "Si2–N1", "group": "NH₂", "length_ang": 1.762, "bond_order": 0.72, "charge": -1.0, "hydrogen_bonds_accepted": 1, "angle_from_the_leaving_atom": 90}, {"atoms": "Si2–N3", "group": "NH₂", "length_ang": 1.734, "bond_order": 0.8, "charge": -1.03, "hydrogen_bonds_accepted": 0, "angle_from_the_leaving_atom": 91}, {"atoms": "Si2–O4", "group": "O(Si)", "length_ang": 1.774, "bond_order": 0.53, "charge": -1.04, "hydrogen_bonds_accepted": 0, "angle_from_the_leaving_atom": 175}, {"atoms": "Si2–O11", "group": "OH", "length_ang": 1.711, "bond_order": 0.63, "charge": -0.88, "hydrogen_bonds_accepted": 1, "angle_from_the_leaving_atom": 85}], "other_changing_bonds": [{"atoms": "N6–H27", "length_ang": 1.228, "bond_order": 0.5}, {"atoms": "O10–H27", "length_ang": 1.308, "bond_order": 0.36}]}, {"point": "intermediate 2", "what": "an adduct", "molecules": "Si₃H₁₃N₃O₂ + OH⁻ + 2 H₂O", "free_energy_at_25_C_kJ_per_mol": {"ωB97M-V": 52.1, "PBE0-D3(BJ)": 54.4, "r²SCAN-D4": 45.4, "LC-ωPBE-D3(BJ)": 55.9, "ωB97M-V in C-PCM": 62.5}, "energy_without_thermal_terms_by_ωB97M-V_kJ_per_mol": -36.0, "centre": "Si2", "centre's_charge": 1.74, "centre's_neighbours": [{"atoms": "Si2–N6", "group": "NH₂(Si), which leaves", "length_ang": 2.032, "bond_order": 0.4, "charge": -0.97, "hydrogen_bonds_accepted": 0}, {"atoms": "Si2–N1", "group": "NH₂", "length_ang": 1.756, "bond_order": 0.73, "charge": -1.0, "hydrogen_bonds_accepted": 1, "angle_from_the_leaving_atom": 88}, {"atoms": "Si2–N3", "group": "NH₂", "length_ang": 1.727, "bond_order": 0.8, "charge": -1.03, "hydrogen_bonds_accepted": 0, "angle_from_the_leaving_atom": 89}, {"atoms": "Si2–O4", "group": "O(Si)", "length_ang": 1.747, "bond_order": 0.56, "charge": -1.03, "hydrogen_bonds_accepted": 0, "angle_from_the_leaving_atom": 175}, {"atoms": "Si2–O11", "group": "OH", "length_ang": 1.702, "bond_order": 0.64, "charge": -0.88, "hydrogen_bonds_accepted": 1, "angle_from_the_leaving_atom": 84}]}, {"point": "saddle 3", "what": "Between the two ends of its descents, Si2–N6 breaks.", "unstable_mode_per_cm": "130i", "that_mode_mostly_changes": ["Si2–N6"], "free_energy_at_25_C_kJ_per_mol": {"ωB97M-V": 46.2, "PBE0-D3(BJ)": 51.4, "r²SCAN-D4": 44.3, "LC-ωPBE-D3(BJ)": 53.0, "ωB97M-V in C-PCM": 52.7}, "energy_without_thermal_terms_by_ωB97M-V_kJ_per_mol": -26.8, "note": "By ωB97M-V, with the thermal terms, it lies under a neighbouring minimum, and so is no barrier from that side.", "centre": "Si2", "centre's_charge": 1.78, "centre's_neighbours": [{"atoms": "Si2–N6", "group": "NH₂(Si), which leaves", "length_ang": 2.444, "bond_order": 0.2, "charge": -0.99, "hydrogen_bonds_accepted": 0}, {"atoms": "Si2–N1", "group": "NH₂", "length_ang": 1.733, "bond_order": 0.76, "charge": -1.01, "hydrogen_bonds_accepted": 1, "angle_from_the_leaving_atom": 83}, {"atoms": "Si2–N3", "group": "NH₂", "length_ang": 1.713, "bond_order": 0.83, "charge": -1.04, "hydrogen_bonds_accepted": 0, "angle_from_the_leaving_atom": 81}, {"atoms": "Si2–O4", "group": "O(Si)", "length_ang": 1.67, "bond_order": 0.65, "charge": -1.01, "hydrogen_bonds_accepted": 0, "angle_from_the_leaving_atom": 80}, {"atoms": "Si2–O11", "group": "OH", "length_ang": 1.703, "bond_order": 0.66, "charge": -0.93, "hydrogen_bonds_accepted": 0, "angle_from_the_leaving_atom": 178}]}, {"point": "the products' complex", "molecules": "Si₂H₇N₂O₂⁻ + SiH₅N + 3 H₂O", "free_energy_at_25_C_kJ_per_mol": {"ωB97M-V": -20.7, "PBE0-D3(BJ)": -20.6, "r²SCAN-D4": -27.2, "LC-ωPBE-D3(BJ)": -15.0, "ωB97M-V in C-PCM": -15.0}, "energy_without_thermal_terms_by_ωB97M-V_kJ_per_mol": -99.1, "centre": "Si2", "centre's_charge": 1.79, "centre's_neighbours": [{"atoms": "Si2–N6", "group": "NH₂(Si), which leaves", "length_ang": 3.757, "bond_order": 0, "charge": -1.02, "hydrogen_bonds_accepted": 1}, {"atoms": "Si2–N1", "group": "NH₂", "length_ang": 1.745, "bond_order": 0.72, "charge": -1.02, "hydrogen_bonds_accepted": 1}, {"atoms": "Si2–N3", "group": "NH₂", "length_ang": 1.728, "bond_order": 0.78, "charge": -1.06, "hydrogen_bonds_accepted": 0}, {"atoms": "Si2–O4", "group": "O(Si)", "length_ang": 1.672, "bond_order": 0.65, "charge": -1.02, "hydrogen_bonds_accepted": 0}, {"atoms": "Si2–O8", "group": "O", "length_ang": 1.592, "bond_order": 0.94, "charge": -1.07, "hydrogen_bonds_accepted": 3}]}], "barrier": {"at_25_C_kJ_per_mol": {"ωB97M-V": 55.3, "PBE0-D3(BJ)": 57.8, "r²SCAN-D4": 53.9, "LC-ωPBE-D3(BJ)": 61.7, "ωB97M-V in C-PCM": 62.5}, "range_over_the_methods_kJ_per_mol": 8.6, "that_range_as_percent_of_ωB97M-V's_barrier": 16, "by_ωB97M-V_it_runs": "from the separate reactants to saddle 1", "its_parts_by_ωB97M-V_kJ_per_mol": {"energy_in_a_vacuum": -71.4, "the_continuum": 58.8, "zero_point_energy": 10.2, "thermal_enthalpy": -2.7, "minus_T_times_entropy": 60.4}, "the_same_rise_by_the_structures'_B3LYP-D4_kJ_per_mol": 60.1}, "rates": [{"celsius": 25, "barrier_by_ωB97M-V_kJ_per_mol": 55.3, "log10_of_the_rate_per_second_with_1_mol_per_L_of_etchant": {"ωB97M-V": 3.1, "PBE0-D3(BJ)": 2.7, "r²SCAN-D4": 3.4, "LC-ωPBE-D3(BJ)": 2.0, "ωB97M-V in C-PCM": 1.8}, "log10_of_the_dilute_rate_constant_from_the_separate_reactants_by_ωB97M-V_L_per_mol_s": 3.1}, {"celsius": 80, "barrier_by_ωB97M-V_kJ_per_mol": 66.5, "log10_of_the_rate_per_second_with_1_mol_per_L_of_etchant": {"ωB97M-V": 3.0, "PBE0-D3(BJ)": 2.7, "r²SCAN-D4": 3.6, "LC-ωPBE-D3(BJ)": 2.1, "ωB97M-V in C-PCM": 1.8}}], "another_path": {"mechanism": "associative: the centre takes a new group, and the bond breaks afterwards", "points": ["the reactants' complex", "saddle 1", "intermediate 1", {"point": "saddle 4", "what": "Between the two ends of its descents, Si2–N6 breaks and H29 moves from O8 to N6.", "unstable_mode_per_cm": "1092i", "that_mode_mostly_changes": ["N6–H29", "O8–H29"], "free_energy_at_25_C_kJ_per_mol": {"ωB97M-V": 55.7, "PBE0-D3(BJ)": 54.9, "r²SCAN-D4": 43.1, "LC-ωPBE-D3(BJ)": 60.4, "ωB97M-V in C-PCM": 55.0}, "energy_without_thermal_terms_by_ωB97M-V_kJ_per_mol": -26.4, "centre": "Si2", "centre's_charge": 1.73, "centre's_neighbours": [{"atoms": "Si2–N6", "group": "NH(Si), which leaves", "length_ang": 1.992, "bond_order": 0.45, "charge": -1.05, "hydrogen_bonds_accepted": 1}, {"atoms": "Si2–N1", "group": "NH₂", "length_ang": 1.743, "bond_order": 0.78, "charge": -1.04, "hydrogen_bonds_accepted": 0, "angle_from_the_leaving_atom": 90}, {"atoms": "Si2–N3", "group": "NH₂", "length_ang": 1.765, "bond_order": 0.71, "charge": -1.01, "hydrogen_bonds_accepted": 1, "angle_from_the_leaving_atom": 89}, {"atoms": "Si2–O4", "group": "O(Si)", "length_ang": 1.778, "bond_order": 0.53, "charge": -1.05, "hydrogen_bonds_accepted": 0, "angle_from_the_leaving_atom": 180}, {"atoms": "Si2–O9", "group": "OH", "length_ang": 1.691, "bond_order": 0.68, "charge": -0.92, "hydrogen_bonds_accepted": 0, "angle_from_the_leaving_atom": 90}], "other_changing_bonds": [{"atoms": "N6–H29", "length_ang": 1.294, "bond_order": 0.44}, {"atoms": "O8–H29", "length_ang": 1.233, "bond_order": 0.42}]}, "the products' complex"], "barrier_at_25_C_kJ_per_mol": {"ωB97M-V": 58.0, "PBE0-D3(BJ)": 57.8, "r²SCAN-D4": 51.6, "LC-ωPBE-D3(BJ)": 61.7, "ωB97M-V in C-PCM": 55.0}}, "other_minima": [{"point": "intermediate 3", "what": "an adduct", "molecules": "Si₃H₁₂N₃O₂⁻ + 3 H₂O", "free_energy_at_25_C_kJ_per_mol": {"ωB97M-V": -2.3, "PBE0-D3(BJ)": -0.7, "r²SCAN-D4": -8.5, "LC-ωPBE-D3(BJ)": 1.9, "ωB97M-V in C-PCM": 2.7}, "energy_without_thermal_terms_by_ωB97M-V_kJ_per_mol": -84.9, "centre": "Si2", "centre's_charge": 1.73, "centre's_neighbours": [{"atoms": "Si2–N6", "group": "NH(Si), which leaves", "length_ang": 1.751, "bond_order": 0.72, "charge": -1.18, "hydrogen_bonds_accepted": 0}, {"atoms": "Si2–N1", "group": "NH₃", "length_ang": 2.21, "bond_order": 0.29, "charge": -0.78, "hydrogen_bonds_accepted": 0, "angle_from_the_leaving_atom": 85}, {"atoms": "Si2–N3", "group": "NH₂", "length_ang": 1.765, "bond_order": 0.71, "charge": -1.0, "hydrogen_bonds_accepted": 1, "angle_from_the_leaving_atom": 119}, {"atoms": "Si2–O4", "group": "O(Si)", "length_ang": 1.76, "bond_order": 0.53, "charge": -1.03, "hydrogen_bonds_accepted": 0, "angle_from_the_leaving_atom": 92}, {"atoms": "Si2–O8", "group": "O", "length_ang": 1.617, "bond_order": 0.87, "charge": -1.06, "hydrogen_bonds_accepted": 2, "angle_from_the_leaving_atom": 119}]}, {"point": "intermediate 4", "what": "an adduct", "molecules": "Si₃H₁₃N₃O₂ + OH⁻ + 2 H₂O", "free_energy_at_25_C_kJ_per_mol": {"ωB97M-V": 9.0, "PBE0-D3(BJ)": 11.3, "r²SCAN-D4": 1.3, "LC-ωPBE-D3(BJ)": 13.3, "ωB97M-V in C-PCM": 15.1}, "energy_without_thermal_terms_by_ωB97M-V_kJ_per_mol": -79.7, "centre": "Si2", "centre's_charge": 1.75, "centre's_neighbours": [{"atoms": "Si2–N6", "group": "NH(Si), which leaves", "length_ang": 1.744, "bond_order": 0.73, "charge": -1.18, "hydrogen_bonds_accepted": 0}, {"atoms": "Si2–N1", "group": "NH₃", "length_ang": 2.087, "bond_order": 0.36, "charge": -0.76, "hydrogen_bonds_accepted": 0, "angle_from_the_leaving_atom": 88}, {"atoms": "Si2–N3", "group": "NH₂", "length_ang": 1.757, "bond_order": 0.72, "charge": -1.01, "hydrogen_bonds_accepted": 1, "angle_from_the_leaving_atom": 122}, {"atoms": "Si2–O4", "group": "O(Si)", "length_ang": 1.745, "bond_order": 0.54, "charge": -1.03, "hydrogen_bonds_accepted": 0, "angle_from_the_leaving_atom": 92}, {"atoms": "Si2–O8", "group": "OH", "length_ang": 1.659, "bond_order": 0.75, "charge": -0.96, "hydrogen_bonds_accepted": 0, "angle_from_the_leaving_atom": 120}]}], "net_reaction": {"about": "That bond's reaction with the neutral reagent, between separate molecules in the continuum with no explicit water, each at 1 mol/L but for water, which is pure. Against eight measured equilibria, ωB97M-V's net reactions are 28 kJ/mol (109%) too favourable for the four in which HF replaces a borate's OH, and 6 (47%) off on average for the rest.", "smiles": "N[Si](N)(N[SiH3])O[SiH3] + O >> N[SiH3] + N[Si](N)(O)O[SiH3]", "free_energy_at_25_C_kJ_per_mol": {"ωB97M-V": -36.8, "PBE0-D3(BJ)": -33.4, "r²SCAN-D4": -39.3, "LC-ωPBE-D3(BJ)": -31.8, "CCSD(T)": -35.8, "ωB97M-V in C-PCM": -39.9}, "energy_without_thermal_terms_by_ωB97M-V_kJ_per_mol": -23.6}, "other_saddles_or_held_points": {"about": "These are the structures' own B3LYP-D4 energies, with no thermal terms, above the reactants' complex. None is on the paths above.", "list": [{"between": ["intermediate 4", "intermediate 3"], "is_a_saddle": true, "energy_kJ_per_mol": -18.4, "changing_bonds_ang": ["O–H 1.13", "O–H 1.31"]}, {"between": ["intermediate 4", "intermediate 1"], "is_a_saddle": true, "energy_kJ_per_mol": 10.3, "changing_bonds_ang": ["N–H 1.29", "O–H 1.23"]}, {"between": ["the products' complex", "an adduct"], "is_a_saddle": true, "energy_kJ_per_mol": 30.8, "changing_bonds_ang": ["Si–N 2.54"]}, {"between": ["an adduct", "an adduct"], "is_a_saddle": true, "energy_kJ_per_mol": 37.1, "changing_bonds_ang": ["O–H 1.15", "O–H 1.28"]}, {"between": ["intermediate 4", "an adduct"], "is_a_saddle": true, "energy_kJ_per_mol": 37.1, "changing_bonds_ang": ["N–H 1.19", "O–H 1.35"]}]}, "starts_in_the_search": 8997, "series": ["Si–NHSiH₃, with NH₂ or OSiH₃ on the centre, in which what changes is the number of OSiH₃ groups on the centre", "Si(OSiH₃)(NH₂)₂–NHSiH₃ with each etchant"], "structures_ang": {"the separate cluster": ["N -0.035 -0.396 -2.389", "Si -0.227 -0.539 -0.695", "N -1.629 -1.474 -0.460", "N 1.040 -1.217 0.255", "Si 2.023 -0.392 1.412", "O -0.251 1.017 -0.133", "Si -1.161 2.187 0.565", "H -0.049 -1.234 -2.967", "H 0.623 0.284 -2.763", "H -2.465 -1.341 -1.025", "H -1.845 -1.887 0.443", "H 1.264 -2.199 0.098", "H 1.221 0.198 2.516", "H 2.969 -1.380 1.990", "H 2.813 0.718 0.814", "H -0.248 3.176 1.188", "H -2.047 1.609 1.606", "H -1.997 2.869 -0.455"], "the reactants' complex": ["N 1.115 -1.520 0.666", "Si -0.186 -1.090 -0.377", "N 0.408 -1.345 -1.973", "O -1.570 -1.955 -0.108", "Si -2.339 -3.008 0.887", "N -0.682 0.520 -0.111", "Si -2.222 1.067 0.440", "O 3.169 0.556 0.404", "O 1.602 1.206 -2.755", "O 0.813 2.867 2.104", "O 1.527 2.505 -0.398", "H 1.579 -2.416 0.508", "H 0.962 -1.399 1.667", "H 1.104 -2.080 -2.103", "H -0.283 -1.410 -2.721", "H -2.187 -4.392 0.373", "H -1.772 -2.936 2.257", "H -3.777 -2.656 0.927", "H 0.021 1.257 -0.262", "H -2.125 2.526 0.695", "H -3.309 0.839 -0.551", "H -2.643 0.391 1.696", "H 2.520 -0.179 0.482", "H 1.236 0.322 -2.525", "H 1.574 1.707 -1.887", "H -0.100 3.187 2.075", "H 1.071 2.736 1.131", "H 1.885 3.369 -0.647", "H 2.609 1.332 0.102"], "saddle 1": ["N 0.763 -1.236 1.732", "Si -0.151 -0.670 0.383", "N 0.699 -0.774 -1.125", "O -1.359 -1.815 0.209", "Si -1.762 -3.336 0.648", "N -1.139 0.727 0.581", "Si -2.851 0.807 0.434", "O 0.794 3.181 -0.993", "O -0.217 1.316 -2.815", "O 3.846 0.161 -0.242", "O 1.693 1.333 0.522", "H 1.604 -0.708 1.957", "H 0.243 -1.418 2.590", "H 0.668 -1.700 -1.554", "H 1.667 -0.456 -1.107", "H -3.107 -3.636 0.101", "H -0.791 -4.324 0.109", "H -1.801 -3.472 2.127", "H -0.634 1.605 0.673", "H -3.255 2.226 0.623", "H -3.358 0.362 -0.893", "H -3.561 -0.010 1.455", "H 1.189 2.459 -0.359", "H 0.036 0.520 -2.278", "H 0.109 2.058 -2.255", "H 3.012 0.666 0.087", "H 4.358 0.815 -0.737", "H 1.751 1.629 1.441", "H 1.554 3.688 -1.312"], "intermediate 1": ["N 0.735 -0.711 1.509", "Si 0.009 0.436 0.362", "N 0.726 0.614 -1.246", "O -1.081 -0.856 -0.265", "Si -1.124 -2.359 -0.840", "N -1.447 1.322 0.779", "Si -3.040 0.775 0.450", "O 2.975 -1.710 0.261", "O -1.103 2.035 -2.777", "O 3.714 1.038 0.663", "O 1.091 1.765 0.923", "H 0.142 -1.483 1.809", "H 1.183 -0.306 2.330", "H 1.625 1.090 -1.293", "H 0.770 -0.226 -1.820", "H -0.780 -3.378 0.196", "H -2.492 -2.673 -1.337", "H -0.174 -2.557 -1.975", "H -1.351 2.260 1.160", "H -3.462 -0.462 1.161", "H -3.957 1.852 0.939", "H -3.374 0.599 -0.992", "H 3.388 -2.335 0.875", "H -0.444 1.537 -2.203", "H -1.966 1.685 -2.507", "H 2.777 1.342 0.781", "H 3.619 0.076 0.503", "H 0.914 2.043 1.832", "H 2.126 -1.415 0.722"], "saddle 2": ["N 1.396 -0.716 0.208", "Si -0.104 -0.374 -0.651", "N -0.167 -0.287 -2.382", "O -0.570 -2.086 -0.641", "Si -0.111 -3.497 -1.285", "N 0.281 1.547 -0.548", "Si -1.047 2.671 -0.827", "O -0.918 1.121 2.814", "O 0.774 -1.171 2.923", "O 1.195 2.285 1.697", "O -1.475 -0.004 0.303", "H 1.826 -1.619 0.014", "H 2.121 -0.002 0.209", "H -0.077 0.571 -2.915", "H -0.538 -1.043 -2.949", "H 1.353 -3.735 -1.121", "H -0.409 -3.574 -2.744", "H -0.832 -4.613 -0.617", "H 1.046 1.754 -1.199", "H -1.734 2.965 0.449", "H -0.483 3.942 -1.356", "H -2.033 2.169 -1.812", "H -0.105 1.615 2.485", "H 0.153 -0.431 3.089", "H 1.016 -1.028 1.966", "H 1.965 1.742 1.920", "H 0.752 1.861 0.542", "H -1.256 0.727 1.979", "H -2.020 -0.791 0.447"], "intermediate 2": ["N 1.387 -0.730 0.196", "Si -0.113 -0.435 -0.668", "N -0.171 -0.291 -2.389", "O -0.573 -2.121 -0.667", "Si -0.134 -3.539 -1.318", "N 0.287 1.554 -0.566", "Si -1.076 2.673 -0.824", "O -0.859 1.147 2.810", "O 0.764 -1.158 2.931", "O 1.210 2.381 1.866", "O -1.459 -0.017 0.286", "H 1.829 -1.631 0.018", "H 2.106 -0.010 0.193", "H -0.036 0.567 -2.913", "H -0.530 -1.036 -2.976", "H 1.326 -3.795 -1.151", "H -0.432 -3.596 -2.777", "H -0.877 -4.641 -0.654", "H 1.042 1.758 -1.231", "H -1.749 2.919 0.465", "H -0.528 3.954 -1.338", "H -2.022 2.131 -1.821", "H -0.032 1.661 2.484", "H 0.162 -0.395 3.083", "H 1.009 -1.035 1.975", "H 2.000 1.904 2.159", "H 0.701 1.805 0.394", "H -1.205 0.760 1.978", "H -2.026 -0.783 0.455"], "saddle 3": ["N 1.326 -1.267 0.281", "Si -0.242 -1.201 -0.454", "N -1.683 -0.953 0.438", "O -0.287 -0.612 -2.016", "Si 0.189 -1.156 -3.486", "N -0.018 1.194 -0.024", "Si 1.063 2.028 -1.117", "O 0.146 1.503 2.846", "O 0.957 -0.983 3.134", "O -2.400 1.543 2.448", "O -0.358 -2.877 -0.735", "H 1.855 -2.114 0.077", "H 1.946 -0.465 0.220", "H -2.120 -1.780 0.839", "H -1.870 -0.134 1.010", "H 1.559 -1.728 -3.428", "H 0.184 -0.007 -4.422", "H -0.738 -2.197 -4.001", "H 0.173 1.346 0.988", "H 0.360 2.306 -2.389", "H 1.539 3.319 -0.549", "H 2.259 1.190 -1.376", "H -2.541 2.145 1.703", "H 0.670 -0.015 3.103", "H 1.087 -1.195 2.180", "H -1.389 1.578 2.626", "H -0.984 1.494 -0.175", "H 0.520 2.224 3.372", "H -1.202 -3.183 -1.095"], "the products' complex": ["N -1.327 -1.979 -0.769", "Si -1.514 -0.446 0.043", "N -3.175 -0.174 0.434", "O -1.010 0.612 -1.149", "Si -1.083 2.173 -1.627", "N 2.210 -0.149 0.435", "Si 2.734 1.100 -0.640", "O -0.613 -0.324 1.350", "O 0.475 -2.596 2.209", "O -0.138 2.092 2.289", "O 1.434 -2.671 -0.675", "H -1.628 -2.000 -1.744", "H -1.750 -2.778 -0.294", "H -3.398 0.564 1.100", "H -3.870 -0.186 -0.311", "H -0.206 3.027 -0.786", "H -2.473 2.692 -1.532", "H -0.630 2.263 -3.036", "H 2.829 -0.350 1.222", "H 1.941 1.028 -1.891", "H 2.603 2.488 -0.111", "H 4.167 0.867 -0.948", "H 1.237 -0.112 0.778", "H 0.911 -2.891 1.389", "H 0.046 -1.735 1.927", "H 0.254 2.581 1.551", "H -0.322 1.174 1.919", "H 1.829 -1.819 -0.364", "H 0.469 -2.450 -0.767"], "saddle 4": ["N -0.558 -1.501 2.041", "Si -0.305 -0.075 1.072", "N 0.946 1.128 1.397", "O -1.477 0.828 2.059", "Si -2.636 1.879 1.634", "N 1.010 -1.073 -0.042", "Si 0.581 -2.644 -0.691", "O 1.796 0.341 -1.983", "O -1.277 0.182 -0.287", "O 1.191 2.767 -0.891", "O -0.568 -0.033 -3.046", "H -1.086 -1.413 2.905", "H 0.134 -2.241 2.113", "H 1.923 0.842 1.356", "H 0.798 1.685 2.236", "H -3.133 2.548 2.871", "H -2.160 2.956 0.721", "H -3.819 1.238 0.993", "H 1.860 -1.187 0.522", "H -0.827 -2.647 -1.146", "H 1.444 -2.965 -1.861", "H 0.773 -3.725 0.310", "H -0.614 -0.894 -3.485", "H 1.023 2.311 -0.023", "H -0.956 -0.011 -1.187", "H 2.610 -0.040 -2.340", "H 1.494 2.001 -1.435", "H 0.396 0.087 -2.791", "H 1.437 -0.345 -1.023"], "intermediate 3": ["N 2.098 1.299 -0.296", "Si 0.085 0.491 0.125", "N -0.458 1.836 -0.879", "O -1.559 0.010 0.526", "Si -2.245 -1.457 0.370", "N 0.476 0.776 1.808", "Si -0.635 0.618 3.109", "O 0.598 -0.866 -0.588", "O -0.582 0.956 -3.552", "O -0.026 -1.717 -2.913", "O 2.564 -2.106 0.548", "H 2.311 2.244 0.037", "H 2.252 1.294 -1.306", "H 0.132 2.664 -0.937", "H -1.413 2.135 -0.684", "H -1.484 -2.548 1.036", "H -3.589 -1.404 1.009", "H -2.449 -1.850 -1.052", "H 1.403 1.106 2.062", "H -1.808 1.532 3.040", "H -1.171 -0.756 3.307", "H 0.106 0.969 4.356", "H 2.801 0.673 0.103", "H -0.541 1.288 -2.611", "H -0.413 -0.008 -3.451", "H -0.862 -2.198 -2.820", "H 0.195 -1.385 -1.963", "H 2.431 -1.987 1.500", "H 1.783 -1.610 0.116"], "intermediate 4": ["N 1.842 -0.012 -0.469", "Si -0.017 -0.513 0.337", "N -0.189 -1.536 -1.081", "O -1.555 -1.005 1.000", "Si -2.943 -0.216 1.303", "N 0.831 -1.049 1.764", "Si 0.071 -1.751 3.140", "O -0.453 1.081 0.197", "O -0.790 0.176 -3.276", "O 1.168 2.921 -0.629", "O 1.120 2.177 -3.059", "H 1.745 0.348 -1.423", "H 2.491 -0.802 -0.510", "H -0.911 -2.250 -1.010", "H -0.626 -0.420 -2.500", "H -2.783 0.904 2.270", "H -3.568 0.333 0.068", "H -3.903 -1.184 1.900", "H 1.844 -0.969 1.819", "H -0.905 -0.864 3.826", "H -0.620 -3.042 2.874", "H 1.155 -2.039 4.124", "H 2.303 0.729 0.064", "H 1.161 2.519 -2.074", "H -0.092 0.869 -3.202", "H 0.197 1.800 -0.123", "H 0.754 3.791 -0.536", "H 0.643 -1.951 -1.496", "H 2.031 1.954 -3.299"]}, "run_times": ["search by a learned potential (OrbMol-v2) plus a model of solvation (29 atoms): 1,155 s on 32 vCPUs (AMD EPYC).", "convergence of saddles, with the descents to their ends, by B3LYP-D4 in C-PCM water, in PySCF, 9 runs (29 atoms): 344 to 788 s each on 8 vCPUs (AMD EPYC, Intel Xeon).", "relaxation of the lowest candidates by B3LYP-D4 in C-PCM water, in PySCF, 7 runs (18 to 29 atoms): 219 to 543 s each on 8 vCPUs (AMD EPYC, Intel Xeon).", "vibrations by B3LYP-D4 in C-PCM water, in PySCF, 10 runs (29 atoms): 458 to 714 s each on 32 vCPUs (AMD EPYC, Intel Xeon).", "def2-TZVPD single points in PySCF, in four functionals in SMD water, and in ωB97M-V also in C-PCM and a vacuum, 18 runs (3 to 29 atoms): 18 to 1,350 s each on 4 vCPUs (AMD EPYC, Intel Xeon).", "search by a learned potential (OrbMol-v2) plus a model of solvation, 4 runs (11 to 18 atoms): 141 to 298 s each on 16 vCPUs (AMD EPYC).", "vibrations by B3LYP-D4 in C-PCM water, in PySCF, 2 runs (14 to 18 atoms): 98 to 297 s each on 16 vCPUs (AMD EPYC, Intel Xeon).", "relaxation of the lowest candidates by B3LYP-D4 in C-PCM water, in PySCF, 4 runs (3 to 14 atoms): 17 to 174 s each on 4 vCPUs (AMD EPYC).", "vibrations by B3LYP-D4 in C-PCM water, in PySCF, 3 runs (3 to 11 atoms): 7 to 101 s each on 4 vCPUs (AMD EPYC).", "search by a learned potential (OrbMol-v2) plus a model of solvation, 2 runs (3 to 7 atoms): 10 to 22 s each on 4 vCPUs (AMD EPYC)."]}